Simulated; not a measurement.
{"formula": "PdAl7", "space_group": "Cmcm", "property": "optical response and colour of a metal", "method": {"name": "r²SCAN", "program": "dft", "known_error": "In our tests on 21 metals, its reflectance near 633 nm missed the measured one by 4 percentage points in the median, but by 19 to 28 in copper, TiN and AuAl₂, and in an earlier test by 38 in VN."}, "notes": ["The spectrum is that of independent particles, without local fields or spin–orbit coupling. The free electrons' damping isn't calculated, but taken as 0.1 eV. The transitions between bands are smeared by 0.1 eV, and their lifetimes, which would smooth peaks and dips, are left out.", "A reflectance is a flat surface's at normal incidence, and the colour is that of its mirror reflection in daylight. They and ε are means over polarisations. The film is free-standing and has that mean ε, and the sunlight is AM1.5G. The sphere is far smaller than the wavelength, and a value for a range is a mean over photon energy.", "The lowest plasmon is taken as the first energy at which ε₁ rises through zero with an ε₂ under 2, or under 5 if that zero is sharp. The strongest peak of energy loss can lie far higher. Over 8 eV ε₁ often grazes zero, so the plasmon can be many eV wide, and another zero could have counted. Its energy hasn't been tested against measurement."], "values": {"unscreened_plasma_energy_of_free_electrons_eV": 7.17, "least_unscreened_plasma_energy_over_polarisations_eV": 6.99, "polarisation_of_plasmon_and_onset": "none, as they are those of the mean ε", "lowest_plasmon_eV": 16.52, "interband_onset_eV": null, "reflectance_percent": {"450 nm": 85, "550 nm": 85, "633 nm": 86, "650 nm": 87}, "permittivity_at_633_nm": {"ε1": -44, "ε2": 26}, "interband_ε2": {"0.5 eV": 216, "0.75 eV": 174, "1 eV": 122, "1.25 eV": 80, "1.5 eV": 51, "2 eV": 25, "3 eV": 9.0, "5 eV": 3.4}, "plasmonic_quality_−ε1/ε2_at_633_nm": 1.7, "colour_CIELAB": {"L*": 94, "a*": 0, "b*": 0, "C*": 0}, "sunlight_absorbed_by_an_opaque_piece_percent": 14, "daylight_through_a_10_nm_film_percent": 10, "width_of_hyperbolic_range_eV": 0.0, "absorption_of_a_small_sphere_in_water_um2_per_um3": {"400 to 700 nm": 4.3, "700 to 1350 nm": 1.0}, "mean_interband_ε2_from_800_to_2500_nm": 124}, "structure": {"cell": {"a": 2.885, "b": 10.246, "c": 16.927}, "sites": [["Pd", "4c", 0, 0.1485, 0.25], ["Al", "4c", 0, 0.423, 0.25], ["Al", "8f", 0, 0.0234, 0.1139], ["Al", "8f", 0, 0.2394, 0.6401], ["Al", "8f", 0, 0.3643, 0.0099]], "relaxed_in": "r²SCAN", "starting_structure": "a calculated one from the Open Quantum Materials Database"}, "ground_state": {"method": "r²SCAN", "program": "dft", "energy_above_hull_meV_per_atom": 80, "magnetic_order": "none"}, "notes_on_the_results": {"notes": ["The free electrons' plasma energy is 7.17 eV (7.1 along a, 7.4 along b and 7.0 along c). With the transitions between bands, the lowest plasmon lies at 16.52 eV, where the mean ε₁ rises through zero and ε₂, with the free electrons' part, is 0.28.", "The mean ε₂ of the transitions between bands is already over 1 at 0.3 eV, the lowest energy that is looked at, so no onset is given. A clear window, in which it stays under 1 just above the plasmon, is looked for only where the plasmon lies under 5 eV.", "At 633 nm, depending on the polarisation, it reflects 88% along a, 87% along b and 84% along c, a contrast of 4 points.", "The absorption of a small sphere of it in water has no strong, clear peak between 0.5 and 5 eV, but rises to 76 μm² per μm³ by 5 eV. The sphere's plasmon needs ε₁ near −3.5 and a small ε₂."]}, "run_times": {"this_property": ["r²SCAN single point with independent-particle optics (16 atoms, 300 k-points, 129 bands, k·p interpolation between the k-points): 55 s on 16 vCPUs (AMD EPYC)."]}}